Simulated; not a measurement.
{"formula": "V2NiAl", "space_group": "P4/mmm", "property": "relaxed structure and formation energy", "method": {"name": "r²SCAN", "program": "dft", "known_error": "On magnetic metals in our tests, it missed measured formation enthalpies by 0.08 eV per atom and volumes by 2% on average. Its competing phases and elements may have used any of our builds. Put on one zero, their energies agreed within 0.13 meV per atom in nine of ten, but about one magnetic run in fifty ended in another state."}, "notes": ["A learned potential took the relaxation's first steps, and DFT finished it. No distortion of lower symmetry was looked for, except any that an order of spins or orbitals brings, so the crystal may be unstable against one.", "The hull is built from a list of measured and predicted phases of these elements, in the same method. Most of those were relaxed by a learned potential and then loosely by DFT, which in a few left the potential's cell as it was.", "In our tests the cohesive energies of 22 transition metals missed by 0.4 eV per atom on average, and a compound carries its elements' errors in proportion.", "The states at the Fermi level are averaged over about 0.1 eV.", "The formation energy is relative to bcc V, ferromagnetic fcc Ni and fcc Al.", "Our list of phases has no other structure of this formula, so none was compared.", "r²SCAN can give a metal moments that are too large, or that the real one lacks, and can choose the wrong order."], "caution": "Some of these results are doubtful; see the notes after them.", "structure": {"cell": {"a": 3.516, "c": 4.176}, "sites": [["V", "2e", 0, 0.5, 0.5], ["Ni", "1a", 0, 0, 0], ["Al", "1c", 0.5, 0.5, 0]], "relaxed_in": "r²SCAN", "before_relaxation": {"source": "a calculated one from the Alexandria database", "space_group": "P4/mmm", "cell": {"a": 3.512, "c": 4.193}, "sites": [["V", "2e", 0, 0.5, 0.5], ["Ni", "1a", 0, 0, 0], ["Al", "1c", 0.5, 0.5, 0]]}}, "values": {"formation_energy_eV_per_atom": -0.302, "energy_above_hull_meV_per_atom": 72, "cohesive_energy_eV_per_atom": 4.7, "band_gap_eV": 0.0, "states_at_fermi_level_per_eV_per_atom": 1.0, "unenhanced_sommerfeld_coefficient_mJ_per_K2_per_mol_of_atoms": 2.36, "density_g_per_cm3": 6.03, "volume_Å3_per_atom": 12.91, "magnetic_order": "antiferromagnetic", "kind_of_order_is_decided_in_this_method": true, "net_moment_μB_per_formula_unit": 0.0, "dimensions_of_bonding": 3, "is_polar": false, "nearest_neighbours_Å": {"Ni–Al": 2.49, "V–V": 2.49}, "neighbours": {"V": "4 V at 2.49 Å, 4 Ni at 2.73 Å and 4 Al at 2.73 Å [cuboctahedron]", "Ni": "4 Al at 2.49 Å and 8 V at 2.73 Å [cuboctahedron]", "Al": "4 Ni at 2.49 Å and 8 V at 2.73 Å [cuboctahedron]"}, "shortest_distances_of_other_pairs_Å": {"Ni–Ni": 3.52, "Al–Al": 3.52}, "lowest_mixture_of_other_formulas": [{"formula": "NiAl", "space_group": "Pm-3m", "share_of_atoms": 0.333, "formation_energy_eV_per_atom": -0.676, "structure_is_from": "the Materials Project"}, {"formula": "V3Al", "space_group": "Fm-3m", "share_of_atoms": 0.333, "formation_energy_eV_per_atom": -0.278, "structure_is_from": "our own calculations"}, {"formula": "V3Ni", "space_group": "Pm-3n", "share_of_atoms": 0.333, "formation_energy_eV_per_atom": -0.17, "structure_is_from": "the Materials Project"}], "energy_above_that_mixture_meV_per_atom": 72}, "notes_on_the_results": {"notes": ["In a separate calculation of its elastic constants at 0 K, a strain lowered the structure's energy, so it came out mechanically unstable. These values are for it undistorted."]}, "run_times": {"relaxation_and_ground_state": ["The learned potential PET-OMat, first guess at the structure, which DFT may not use (4 atoms): 9 s on 4 vCPUs (AMD EPYC).", "r²SCAN single point, 10 runs: from 6 s (4 atoms, 864 k-points, light settings) to 24 s (8 atoms, 784 k-points, spin-polarised) on 4 vCPUs (AMD EPYC), summing to 2.2 min.", "r²SCAN relaxation, 2 runs (4 atoms, 720 k-points): 9 s (6 steps) and 10 s (5 steps) on 4 vCPUs (AMD EPYC).", "r²SCAN relaxation, 3 runs: from 11 s (4 atoms, 4,096 k-points, 5 steps) to 13 s (8 atoms, 784 k-points, spin-polarised, 5 steps) on 16 vCPUs (AMD EPYC), summing to 35 s.", "r²SCAN single point with band energies (8 atoms, 784 k-points, bands at 205 k-points, spin-polarised): 13 s on 16 vCPUs (AMD EPYC).", "Together these used 23 vCPU-minutes."]}}